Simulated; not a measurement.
{"formula": "LuAuSi", "space_group": "P-6m2", "property": "band gap", "method": {"name": "HSE06, without phonons or spin–orbit coupling, but for the values that name the coupling", "program": "dft", "known_error": "In our tests HSE06 closed several narrow gaps, of up to 0.3 eV, and an optical one of 0.75 eV. A zero can also be false where the real crystal has a lower symmetry."}, "values": {"band_gap_eV": 0.0, "band_gap_with_spin_orbit_eV": 0.0}, "structure": {"cell": {"a": 4.282, "c": 7.175}, "sites": [["Lu", "1a", 0, 0, 0], ["Lu", "1b", 0, 0, 0.5], ["Au", "2h", "1/3", "2/3", 0.2181], ["Si", "2i", "2/3", "1/3", 0.2882]], "relaxed_in": "r²SCAN", "starting_structure": "a measured one from the Crystallography Open Database"}, "ground_state": {"method": "r²SCAN", "program": "dft", "energy_above_hull_meV_per_atom": 0, "band_gap_eV": 0.0, "band_gap_with_spin_orbit_eV": 0.0, "magnetic_order": "none"}, "notes_on_the_results": {"notes": ["When HSE06 is made self-consistent with spin–orbit coupling, there is still no gap."]}, "run_times": {"this_property": ["HSE06 single point with band energies (6 atoms, 196 k-points, bands at 4 k-points): 54 s on 16 vCPUs (AMD EPYC).", "r²SCAN+SOC single point with band energies (6 atoms, 320 k-points, with a search for the band edges over many further k-points): 10 s on 16 vCPUs (AMD EPYC).", "HSE06+SOC single point with band energies (6 atoms, 196 k-points, bands at 3 k-points): 5.8 min on 16 vCPUs (AMD EPYC).", "Together these used 1.8 vCPU-hours."]}}